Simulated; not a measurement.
{"formula": "Zn2GeSe4", "space_group": "I-4", "property": "electric field gradients and quadrupole couplings", "method": {"name": "r²SCAN", "program": "dft", "known_error": "In our tests on 74 crystals, 83 quadrupole couplings of various elements lay typically 10% from the measured ones, and within 25% four times in five, though small ones can be far off."}, "notes": ["The gradients are for atoms at rest. Vzz is the tensor's principal value of largest size. A coupling is the size of eQVzz/h, for the isotope's tabulated quadrupole moment Q (Stone, IAEA, INDC(NDS)-0833, 2021). A site's number counts its element's sites in the structure's order.", "The remaining notes are on the crystal's structure and ground state.", "The gap in r²SCAN is typically 20 to 30% too narrow, by our tests."], "caution": "The crystal's structure or ground state is in some doubt; see the notes after the results.", "values": {"sites": {"Zn1": {"Vzz_1e21_V_per_m2": 1.0, "asymmetry": 0.0, "Vzz_axis": "along c", "isotope": "67Zn", "quadrupole_coupling_size_MHz": 2.95, "highest_NQR_line_MHz": 0.884}, "Zn2": {"Vzz_1e21_V_per_m2": -0.52, "asymmetry": 0.0, "Vzz_axis": "along c", "isotope": "67Zn", "quadrupole_coupling_size_MHz": 1.54, "highest_NQR_line_MHz": 0.463}, "Ge": {"Vzz_1e21_V_per_m2": -0.031, "asymmetry": 0.0, "isotope": "73Ge", "quadrupole_coupling_size_MHz": 0.147, "highest_NQR_line_MHz": 0.025}, "Se": {"Vzz_1e21_V_per_m2": 29.3, "asymmetry": 0.61}}}, "structure": {"cell": {"a": 5.485, "c": 11.12}, "sites": [["Zn", "2a", 0, 0, 0], ["Zn", "2c", 0, 0.5, 0.25], ["Ge", "2b", 0, 0, 0.5], ["Se", "8g", 0.2257, 0.2586, 0.631]], "relaxed_in": "r²SCAN", "starting_structure": "a calculated one from the Alexandria database"}, "ground_state": {"method": "r²SCAN", "program": "dft", "energy_above_hull_meV_per_atom": 16, "magnetic_order": "none"}, "notes_on_the_results": {"notes": ["The remaining notes are on the crystal's structure and ground state.", "Another structure of this formula, one from the Materials Project in space group I-42m, lies 6 meV per atom below the crystal."]}, "run_times": {"this_property": ["r²SCAN single point with electric field gradients (7 atoms, 245 k-points): 16 s on 4 vCPUs (AMD EPYC)."]}}